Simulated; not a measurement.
{"formula": "Gd5Ru2", "space_group": "C2/c", "property": "surface energy and work function", "of": {"face": "(1 1 0)", "termination": "Gd, with Ru at 0.93 Å beneath it as cut"}, "method": {"name": "r²SCAN on a slab", "program": "dft", "known_error": "In our r²SCAN tests on four faces of Fe and Ni, work functions were 0.25 to 1.0 eV too low, and Fe's mean surface energy matched measurement; other magnets' are untested."}, "notes": ["The slab was started in the crystal's magnetic order, and no other was tried at the face.", "The surface stress is rough: in our test on one face of a metal, it went from 0.8 to 1.9 N/m with the mesh and the thickness.", "The moments are sizes, for each element's outermost atoms, however deep those lie. Each is within a sphere whose radius is about 0.4 of its atom's shortest bond, so a change in that bond at the face changes the value by that alone.", "The cut parts a slightly buckled plane of atoms, and a face that ends in the whole plane can have very different values.", "The cut breaks 14.4 Gd–Gd (3.55 to 3.68 Å) and 9.6 Gd–Ru (2.80 to 3.10 Å) bonds per nm², for the two new faces together.", "The slab is bare and stoichiometric. A learned potential (PET-OMat, with Tb for Gd) chose its cut and starting positions, from which r²SCAN relaxed it. A reconstruction may have been missed, and no other thickness was tried.", "The remaining notes are on the crystal's structure and ground state.", "r²SCAN can give a metal moments that are too large, or that the real one lacks, and can choose the wrong order."], "caution": "The crystal's structure or ground state is in some doubt; see the notes after the results.", "values": {"surface_energy_J_per_m2": 1.11, "work_function_eV": 2.93, "tensile_surface_stress_averaged_over_directions_N_per_m": 0.7, "outer_atoms_move_out_from_slab_middle_A": {"Gd": -0.35}, "moment_within_spheres_of_topmost_atoms_μB": {"Gd": 7.13, "Ru": 0.41}, "their_moment_within_spheres_in_the_crystal_μB": {"Gd": 7.13, "Ru": 0.41}}, "structure": {"cell": {"a": 16.092, "b": 6.441, "c": 7.232, "beta": 96.32}, "sites": [["Gd", "4e", 0, 0.0716, 0.25], ["Gd", "8f", 0.0922, 0.3917, 0.9128], ["Gd", "8f", 0.216, 0.0732, 0.3194], ["Ru", "8f", 0.1121, 0.2159, 0.5785]], "relaxed_in": "r²SCAN", "starting_structure": "a calculated one from the Open Quantum Materials Database", "slab": {"atoms": 28, "thickness_A": 11.9, "surface_cell": {"a": 7.23, "b": 8.67, "gamma": 95.9}}}, "ground_state": {"method": "r²SCAN", "program": "dft", "energy_above_hull_meV_per_atom": 0, "magnetic_order": "ferromagnetic", "kind_of_order_is_decided_in_this_method": false}, "notes_on_the_results": {"notes": ["The remaining notes are on the crystal's structure and ground state.", "The magnetic order is undecided, since the lowest states are too close to rank with confidence."]}, "run_times": {"this_property": ["The learned potential PET-OMat, first guess at the structure, which DFT may not use (14 atoms): 9 s on 4 vCPUs (Intel Xeon).", "The learned potential PET-OMat, screening and relaxations of candidate slabs, 3 runs (at most 96 atoms): from 51 s (1 face) to 4.7 min (15 faces) on 16 vCPUs (AMD EPYC), summing to 6.4 min.", "r²SCAN relaxation in a fixed cell, 3 runs (28 atoms, spin-polarised, cell with vacuum): from 2.1 min (30 k-points, 5 steps) to 4.4 min (30 k-points, 7 steps) on 16 vCPUs (AMD EPYC), summing to 11 min.", "r²SCAN relaxation in a fixed cell (56 atoms, 18 k-points, spin-polarised, cell with vacuum, 17 steps): 21 min on 32 vCPUs (AMD EPYC).", "r²SCAN single point, 7 runs (spin-polarised): from 2.1 min (14 atoms, 648 k-points) to 4.9 min (28 atoms, 360 k-points) on 16 vCPUs (AMD EPYC), summing to 25 min.", "r²SCAN single point (56 atoms, 36 k-points, spin-polarised, cell with vacuum): 6.1 min on 32 vCPUs (AMD EPYC).", "Together these used 26 vCPU-hours.", "These runs were for 4 cuts of its faces together."]}}